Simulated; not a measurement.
{"formula": "Ba2Zn2Al3", "space_group": "C2/m", "property": "Bader charges", "method": {"name": "r²SCAN, with Bader's analysis of the density", "program": "our DFT code", "known_error": "In our tests on over 100 crystals, our DFT code's and VASP's mean charges of an element differed by 0.01 e in the median, and by about 0.3 e at most, in perchlorates, where our DFT code's match a calculation with all the electrons."}, "notes": ["Sites are numbered by element in the order of the structure's list, and are given only where an element's atoms differ by 0.05 e or more.", "A Bader charge is not an oxidation state: in a salt it's usually smaller, and in an alloy it also counts how the atoms share the space.", "Our own script averages the atoms' charges, and gives any maximum of the density on a bond between two like atoms of a non-metal or metalloid to those atoms.", "Electrons between the atoms, as in an electride, count as an atom's unless the density has a maximum there."], "values": {"mean_charges_e": {"Ba": 1.16, "Zn": -1.13, "Al": -0.02}, "charges_of_unlike_sites_e": {"Al1": 0.07, "Al2": -0.07}, "mean_basin_volumes_Å3": {"Ba": 31.9, "Zn": 29.5, "Al": 24.2}}, "structure": {"cell": {"a": 12.742, "b": 4.347, "c": 7.185, "beta": 100.79}, "sites": [["Ba", "4i", 0.3221, 0, 0.2697], ["Zn", "4i", 0.4196, 0, 0.8154], ["Al", "2a", 0, 0, 0], ["Al", "4i", 0.0606, 0, 0.3694]], "relaxed_in": "r²SCAN", "starting_structure": "a calculated one from the Alexandria database"}, "ground_state": {"method": "r²SCAN", "program": "our DFT code", "energy_above_hull_meV_per_atom": 63, "magnetic_order": "none"}, "run_times": {"this_property": ["Our DFT code, r²SCAN single point with Bader charges (7 atoms, 560 k-points): 10 s on 16 vCPUs (AMD EPYC)."]}}